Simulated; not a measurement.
{"formula": "CsW(PO4)2", "space_group": "C2/m", "property": "altermagnetism and spin splitting", "method": {"name": "r²SCAN+U (U = 3 eV on W)", "program": "dft", "known_error": "Its classing of a given order agreed with a second analysis for all 137 antiferromagnets in our tests, so it is as sure as the calculated order and structure."}, "notes": ["These values belong to the calculated collinear order, which may well not be the real one, and another order would have others.", "In the calculated order, spins are opposed in half of the W–W pairs at 4.98 Å and in all at 5.28 Å. The real crystal's pattern can be another.", "The values leave out spin–orbit coupling.", "The remaining notes are on the crystal's structure and ground state.", "The gap in r²SCAN+U may be too narrow, but a U on Mo or W can also open a gap in a crystal that is really a metal.", "The magnetic orders were compared without spin–orbit coupling, which is strong on W, and can change which is lowest.", "r²SCAN+U can choose the wrong magnetic order, or give one to a crystal that really has none.", "A U can give moments to a compound with one d electron that really has none, as it does the metal SrVO₃, and VO₂, whose ions really pair."], "structure": {"cell": {"a": 8.438, "b": 5.277, "c": 8.765, "beta": 95.24}, "sites": [["Cs", "2a", 0, 0, 0], ["W", "2c", 0, 0, 0.5], ["P", "4i", 0.3666, 0, 0.6829], ["O", "4i", 0.2297, 0, 0.5512], ["O", "4i", 0.3173, 0, 0.8402], ["O", "8j", 0.0282, 0.2644, 0.3476]], "relaxed_in": "r²SCAN+U (U = 3 eV on W)", "starting_structure": "a calculated one, made by putting other elements into a structure from the Materials Project or the Crystallography Open Database and relaxing it with the learned potential PET-OMat"}, "values": {"is_altermagnet": false, "largest_spin_moment_within_a_sphere_μB": 0.47}, "ground_state": {"method": "r²SCAN+U", "program": "dft", "energy_above_hull_meV_per_atom": 0, "magnetic_order": "antiferromagnetic"}, "notes_on_the_results": {"notes": ["It isn't an altermagnet, since a translation takes one spin's atoms to the other's, which makes the two spins' bands the same at every k-point. None of the orders that were searched is one."]}}